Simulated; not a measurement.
{"material": "amorphous Si₀.₈Ti₀.₂O₂ on Ge", "family": "amorphous insulators on silicon, germanium and other cubic channels", "design": {"channel": "Ge", "host": "Si", "guest": "Ti", "share": 0.2, "nitrogen": 0}, "what": "one periodic stack of amorphous Si₀.₈Ti₀.₂O₂ and Ge(001), with two interfaces", "formula": "Ti9Ge88O106Si36", "method": "A stack is periodic, with two abrupt interfaces on Ge(001), and has no native oxide, interlayer, hydrogen or fixed charge. The insulator has just enough extra anions to take the electrons of the faces' cut bonds. The insulator was melted and quenched between the faces by the learned potential PET-MAD, with every mass set to 25 u, under restraints that keep the channel whole, its back bonds free of anions, the anions apart and the film unpolarised. Then r²SCAN relaxed it for up to about eight steps at one k-point, with the channel's inner planes held, and lined up the two sides by the potentials at their atoms. The insulator's edges are medians over 6 cells of the glass alone, which PET-MAD quenched and r²SCAN relaxed. They are from PBE0 with 1/ε∞ of exact exchange, in one snapshot of PET-MAD's zero-point and 300 K vibrations. The channel's edges are HSE06's at r²SCAN's lattice, with the valence edge raised as spin–orbit coupling raises r²SCAN's. The code is our DFT code, but for the channel's lattice and spin–orbit shift and the glass's ε∞, which are VASP's.", "check_against_measurements": {"summary": "This method failed its check, against internal photoemission from one group on 12 channels and photoemission from seven groups on silicon. Between channels, a change in the insulator's conduction edge over the channel's valence edge was 0.68 eV off (root mean square), where 0.5 was allowed and predicting no change gives 0.70. A change of insulator was 0.69 eV off for electrons, against 0.64, and 0.87 for holes, against 0.92. Without silica, both were about twice as far off as predicting no change. Against internal photoemission, the conduction edges of insulators other than silica lay 0.5 eV too low on silicon, on average, and 0.5 eV too high on germanium. Barriers for holes were 0.7 eV too high on average, and Al₂O₃'s and HfO₂'s on silicon 0.9 to 2.3 eV too high. Nine of the alloy channels weren't compared, SiGe among them. The channel's gap, which the barrier for electrons subtracts, is unchecked, as are the density, the permittivity and the bonds.", "properties": {}}, "caveats": ["The potential feels no long-range field, and it sets where the ions near the interface end up, and so the interface's dipole. Melting eight pairs again in r²SCAN moved their mean barriers by up to 0.7 eV, and the standard errors leave that out.", "A stack has a gap if r²SCAN gives it over 0.3 eV at its one k-point. The others are averaged in, and the mean is unsound if they are the majority.", "By our own rule, a cell is partly crystallised if its cations' strongest Bragg peak is over half a perfect crystal's. Glassy ones have 0.15 to 0.4 of it, and some lie between.", "The hybrid's gaps of these glasses can miss those of real films by about 2 eV either way. Silica's is 9.9 eV against a measured 8.9 (Afanas'ev and Stesmans, 2000)."], "this_stack": {"electron_barrier_ev": 2.689, "hole_barrier_ev": 4.45, "r2scan_gap_at_one_k_point_ev": 0.454}, "mean_of_all_stacks": {"electron_barrier_ev": 2.735, "hole_barrier_ev": 4.405, "percent_with_a_gap": 80.0}, "partly_crystallised": false, "strongest_bragg_peak_of_the_cations": 0.189, "mean_atom_of_the_channel_faces": {"bonds_to_insulator_anions": 2.062, "bonds_to_insulator_cations": 0.0, "bonds_along_the_face": 0.0, "share_with_under_four_bonds": 0.062}, "largest_force_left_ev_angstrom": 0.15, "quench_ps": 13.8, "structure_from_learned_potential": {"lattice_angstrom": [[11.361, 0.0, 0.0], [0.0, 11.361, 0.0], [0.0, 0.0, 32.365]], "sites_fractional": [["Ge", 0.9326, 0.9345, 0.4326], ["Ge", 0.2296, 0.2519, 0.432], ["Ge", 0.0216, 0.5254, 0.4395], ["Ge", 0.2287, 0.7334, 0.4386], ["Ge", 0.518, 0.1023, 0.459], ["Ge", 0.7659, 0.2172, 0.4307], ["Ge", 0.5289, 0.5266, 0.4404], ["Ge", 0.7267, 0.749, 0.438], ["Ge", 0.1163, 0.385, 0.3908], ["Ge", 0.3781, 0.1232, 0.3987], ["Ge", 0.1181, 0.8764, 0.3967], ["Ge", 0.3785, 0.6262, 0.3965], ["Ge", 0.6367, 0.3748, 0.3989], ["Ge", 0.8879, 0.1049, 0.3853], ["Ge", 0.605, 0.8962, 0.3996], ["Ge", 0.8733, 0.6334, 0.397], ["Ge", 0.0002, 0.2515, 0.3488], ["Ge", 0.2519, 0.9963, 0.3537], ["Ge", 0.001, 0.7502, 0.351], ["Ge", 0.2539, 0.5033, 0.3513], ["Ge", 0.5031, 0.2525, 0.3539], ["Ge", 0.7413, 0.991, 0.3492], ["Ge", 0.503, 0.7539, 0.3528], ["Ge", 0.7539, 0.5009, 0.3527], ["Ge", 0.125, 0.125, 0.3071], ["Ge", 0.375, 0.375, 0.3071], ["Ge", 0.125, 0.625, 0.3071], ["Ge", 0.375, 0.875, 0.3071], ["Ge", 0.625, 0.125, 0.3071], ["Ge", 0.875, 0.375, 0.3071], ["Ge", 0.625, 0.625, 0.3071], ["Ge", 0.875, 0.875, 0.3071], ["Ge", 0.0, 0.0, 0.2633], ["Ge", 0.25, 0.25, 0.2633], ["Ge", 0.0, 0.5, 0.2633], ["Ge", 0.25, 0.75, 0.2633], ["Ge", 0.5, 0.0, 0.2633], ["Ge", 0.75, 0.25, 0.2633], ["Ge", 0.5, 0.5, 0.2633], ["Ge", 0.75, 0.75, 0.2633], ["Ge", 0.125, 0.375, 0.2194], ["Ge", 0.375, 0.125, 0.2194], ["Ge", 0.125, 0.875, 0.2194], ["Ge", 0.375, 0.625, 0.2194], ["Ge", 0.625, 0.375, 0.2194], ["Ge", 0.875, 0.125, 0.2194], ["Ge", 0.625, 0.875, 0.2194], ["Ge", 0.875, 0.625, 0.2194], ["Ge", 0.0, 0.25, 0.1755], ["Ge", 0.25, 0.0, 0.1755], ["Ge", 0.0, 0.75, 0.1755], ["Ge", 0.25, 0.5, 0.1755], ["Ge", 0.5, 0.25, 0.1755], ["Ge", 0.75, 0.0, 0.1755], ["Ge", 0.5, 0.75, 0.1755], ["Ge", 0.75, 0.5, 0.1755], ["Ge", 0.125, 0.125, 0.1316], ["Ge", 0.375, 0.375, 0.1316], ["Ge", 0.125, 0.625, 0.1316], ["Ge", 0.375, 0.875, 0.1316], ["Ge", 0.625, 0.125, 0.1316], ["Ge", 0.875, 0.375, 0.1316], ["Ge", 0.625, 0.625, 0.1316], ["Ge", 0.875, 0.875, 0.1316], ["Ge", 0.0015, 0.0044, 0.0864], ["Ge", 0.2581, 0.2419, 0.0873], ["Ge", 0.0136, 0.4937, 0.0858], ["Ge", 0.2517, 0.7485, 0.0883], ["Ge", 0.5095, 0.9916, 0.0884], ["Ge", 0.7534, 0.2485, 0.0868], ["Ge", 0.4973, 0.5062, 0.0872], ["Ge", 0.7478, 0.7483, 0.0886], ["Ge", 0.1549, 0.3743, 0.0387], ["Ge", 0.3691, 0.0964, 0.0468], ["Ge", 0.1342, 0.8796, 0.0458], ["Ge", 0.3716, 0.6294, 0.0415], ["Ge", 0.6277, 0.3813, 0.0468], ["Ge", 0.8901, 0.1357, 0.0394], ["Ge", 0.6357, 0.8712, 0.0405], ["Ge", 0.8743, 0.6223, 0.0486], ["Ge", 0.0029, 0.2848, 0.9936], ["Ge", 0.2488, 0.9594, 0.986], ["Ge", 0.9892, 0.7605, 0.0078], ["Ge", 0.3077, 0.4788, 0.9888], ["Ge", 0.5124, 0.2281, 0.0151], ["Ge", 0.7889, 0.982, 0.9976], ["Ge", 0.4794, 0.7717, 0.9984], ["Ge", 0.7772, 0.4782, 0.004], ["O", 0.7489, 0.4004, 0.89], ["O", 0.1298, 0.6251, 0.4592], ["Si", 0.0651, 0.164, 0.764], ["Si", 0.81, 0.7214, 0.5296], ["Si", 0.9074, 0.5036, 0.7667], ["O", 0.1301, 0.1774, 0.4643], ["O", 0.1393, 0.8568, 0.5412], ["Si", 0.97, 0.0927, 0.5894], ["O", 0.9499, 0.2081, 0.7892], ["Si", 0.0227, 0.4392, 0.6076], ["Ti", 0.9724, 0.6765, 0.9091], ["O", 0.6644, 0.4135, 0.7041], ["O", 0.9658, 0.9951, 0.4824], ["O", 0.6272, 0.6371, 0.456], ["Si", 0.4862, 0.6198, 0.7887], ["O", 0.2543, 0.7286, 0.7483], ["O", 0.3427, 0.2962, 0.8221], ["O", 0.1992, 0.637, 0.8165], ["O", 0.3347, 0.0022, 0.7605], ["Si", 0.7391, 0.7098, 0.7784], ["O", 0.805, 0.4114, 0.778], ["Si", 0.8762, 0.1691, 0.8297], ["Si", 0.3845, 0.2414, 0.5809], ["O", 0.2093, 0.4451, 0.8628], ["O", 0.1466, 0.885, 0.9512], ["O", 0.9953, 0.6682, 0.9642], ["Si", 0.7227, 0.5295, 0.9091], ["O", 0.4986, 0.0654, 0.9368], ["O", 0.9317, 0.4988, 0.717], ["O", 0.5247, 0.0079, 0.5014], ["O", 0.9007, 0.7085, 0.6807], ["O", 0.1146, 0.6282, 0.8932], ["O", 0.6266, 0.6359, 0.7951], ["O", 0.1501, 0.2741, 0.755], ["O", 0.5401, 0.0406, 0.7145], ["O", 0.4732, 0.1344, 0.5695], ["O", 0.6648, 0.101, 0.442], ["O", 0.1984, 0.6453, 0.6778], ["O", 0.831, 0.6114, 0.8937], ["O", 0.7314, 0.0004, 0.9468], ["O", 0.5053, 0.7216, 0.6001], ["Si", 0.3871, 0.1558, 0.9405], ["O", 0.9271, 0.8979, 0.9776], ["Si", 0.9046, 0.4706, 0.5264], ["O", 0.8642, 0.9413, 0.6843], ["O", 0.6841, 0.8168, 0.6383], ["O", 0.2915, 0.8106, 0.4807], ["Si", 0.4761, 0.5947, 0.9264], ["O", 0.0538, 0.2684, 0.9422], ["O", 0.2643, 0.1785, 0.5958], ["Si", 0.4383, 0.0909, 0.747], ["O", 0.5744, 0.9309, 0.5763], ["O", 0.4359, 0.5084, 0.8163], ["Ti", 0.7764, 0.8085, 0.6835], ["O", 0.3435, 0.4452, 0.6836], ["O", 0.4515, 0.6052, 0.7403], ["O", 0.0173, 0.0556, 0.9198], ["O", 0.3049, 0.3551, 0.4632], ["Si", 0.8379, 0.9318, 0.7919], ["O", 0.3532, 0.939, 0.5471], ["O", 0.3552, 0.6056, 0.8992], ["O", 0.4205, 0.2638, 0.9717], ["O", 0.3202, 0.0708, 0.8385], ["O", 0.4232, 0.3298, 0.6178], ["Si", 0.4682, 0.3693, 0.8183], ["O", 0.9682, 0.8345, 0.9003], ["O", 0.5408, 0.3488, 0.7763], ["O", 0.8634, 0.2264, 0.4734], ["Si", 0.1724, 0.7661, 0.6525], ["O", 0.0336, 0.0968, 0.7213], ["O", 0.3464, 0.5571, 0.6118], ["Si", 0.253, 0.0016, 0.8019], ["O", 0.7174, 0.538, 0.9593], ["O", 0.8326, 0.1316, 0.5943], ["Si", 0.4159, 0.3482, 0.4945], ["Si", 0.6177, 0.805, 0.5943], ["O", 0.8211, 0.363, 0.5422], ["Si", 0.4804, 0.0033, 0.5492], ["Si", 0.6433, 0.0794, 0.7486], ["Ti", 0.2683, 0.3171, 0.718], ["O", 0.9742, 0.4453, 0.4833], ["O", 0.1579, 0.2013, 0.8714], ["O", 0.3014, 0.7874, 0.6304], ["Si", 0.6675, 0.4494, 0.6562], ["O", 0.5433, 0.5109, 0.6464], ["O", 0.7157, 0.1947, 0.7352], ["Si", 0.2749, 0.7457, 0.7971], ["O", 0.4141, 0.7319, 0.8075], ["Si", 0.68, 0.2898, 0.8706], ["Si", 0.1652, 0.2302, 0.6268], ["Si", 0.2747, 0.8293, 0.5302], ["Ti", 0.0025, 0.9435, 0.7115], ["O", 0.7742, 0.8156, 0.8101], ["Si", 0.2945, 0.2008, 0.8567], ["O", 0.3795, 0.8807, 0.9821], ["O", 0.3164, 0.7101, 0.5532], ["O", 0.1218, 0.8692, 0.6829], ["O", 0.0233, 0.4768, 0.7945], ["O", 0.3697, 0.3242, 0.5406], ["Ti", 0.1771, 0.4849, 0.808], ["O", 0.9519, 0.8983, 0.7635], ["O", 0.448, 0.496, 0.9626], ["O", 0.8202, 0.5825, 0.5195], ["O", 0.7102, 0.7585, 0.7321], ["O", 0.1315, 0.0696, 0.7935], ["O", 0.5514, 0.3326, 0.8563], ["O", 0.8653, 0.0263, 0.8282], ["O", 0.0159, 0.1558, 0.5472], ["Ti", 0.7973, 0.2876, 0.5914], ["O", 0.0038, 0.4933, 0.562], ["O", 0.9781, 0.9523, 0.589], ["O", 0.2463, 0.4732, 0.7535], ["Si", 0.6345, 0.1055, 0.9429], ["O", 0.6398, 0.1635, 0.9895], ["O", 0.8575, 0.6318, 0.7777], ["Ti", 0.6833, 0.342, 0.752], ["O", 0.6794, 0.3397, 0.6243], ["O", 0.5154, 0.7164, 0.9492], ["O", 0.9333, 0.7586, 0.55], ["O", 0.5394, 0.1079, 0.7834], ["O", 0.0541, 0.1422, 0.6261], ["O", 0.2689, 0.0861, 0.9542], ["O", 0.5874, 0.564, 0.8966], ["O", 0.7466, 0.231, 0.8308], ["O", 0.9185, 0.3461, 0.6185], ["Ti", 0.2979, 0.5958, 0.7194], ["O", 0.6712, 0.1912, 0.9062], ["O", 0.483, 0.4736, 0.4895], ["Si", 0.4124, 0.4582, 0.6392], ["O", 0.9352, 0.2144, 0.8722], ["Si", 0.3673, 0.6941, 0.5996], ["O", 0.7393, 0.9855, 0.761], ["O", 0.3815, 0.2139, 0.7314], ["O", 0.7042, 0.7437, 0.5613], ["O", 0.2261, 0.8681, 0.8149], ["O", 0.885, 0.3825, 0.9836], ["Si", 0.0346, 0.8299, 0.5738], ["Si", 0.9055, 0.5678, 0.6741], ["O", 0.5072, 0.246, 0.4803], ["O", 0.2098, 0.2434, 0.6739], ["O", 0.7793, 0.5374, 0.6522], ["O", 0.3705, 0.2225, 0.8975], ["Si", 0.0181, 0.9228, 0.9347], ["O", 0.0108, 0.5376, 0.6427], ["O", 0.2109, 0.4854, 0.9462], ["Ti", 0.9936, 0.1472, 0.4919], ["Si", 0.2262, 0.5411, 0.8996], ["Si", 0.0457, 0.1861, 0.9018], ["O", 0.7866, 0.7913, 0.4866], ["O", 0.0821, 0.7567, 0.6132], ["O", 0.1422, 0.3645, 0.6107]]}, "structure_after_r2scan": {"lattice_angstrom": [[11.361, 0.0, 0.0], [0.0, 11.361, 0.0], [0.0, 0.0, 32.365]], "sites_fractional": [["Ge", 0.9269, 0.9273, 0.4336], ["Ge", 0.2204, 0.2509, 0.433], ["Ge", 0.014, 0.5236, 0.4386], ["Ge", 0.2206, 0.7304, 0.4389], ["Ge", 0.5049, 0.102, 0.4598], ["Ge", 0.7548, 0.2113, 0.4314], ["Ge", 0.5225, 0.5213, 0.4417], ["Ge", 0.7202, 0.7416, 0.4398], ["Ge", 0.1121, 0.384, 0.3901], ["Ge", 0.3702, 0.1235, 0.3982], ["Ge", 0.1155, 0.8772, 0.398], ["Ge", 0.3726, 0.6222, 0.3985], ["Ge", 0.6332, 0.373, 0.4001], ["Ge", 0.8879, 0.1042, 0.3883], ["Ge", 0.6193, 0.8812, 0.3942], ["Ge", 0.8683, 0.6327, 0.3957], ["Ge", 0.9963, 0.2489, 0.3488], ["Ge", 0.2473, 0.9931, 0.3533], ["Ge", 0.0001, 0.7511, 0.3513], ["Ge", 0.2517, 0.502, 0.351], ["Ge", 0.5009, 0.2517, 0.3545], ["Ge", 0.7454, 0.9962, 0.3487], ["Ge", 0.4949, 0.7498, 0.3528], ["Ge", 0.7496, 0.4984, 0.3526], ["Ge", 0.125, 0.125, 0.3071], ["Ge", 0.375, 0.375, 0.3071], ["Ge", 0.125, 0.625, 0.3071], ["Ge", 0.375, 0.875, 0.3071], ["Ge", 0.625, 0.125, 0.3071], ["Ge", 0.875, 0.375, 0.3071], ["Ge", 0.625, 0.625, 0.3071], ["Ge", 0.875, 0.875, 0.3071], ["Ge", 0.0, 0.0, 0.2633], ["Ge", 0.25, 0.25, 0.2633], ["Ge", 0.0, 0.5, 0.2633], ["Ge", 0.25, 0.75, 0.2633], ["Ge", 0.5, 0.0, 0.2633], ["Ge", 0.75, 0.25, 0.2633], ["Ge", 0.5, 0.5, 0.2633], ["Ge", 0.75, 0.75, 0.2633], ["Ge", 0.125, 0.375, 0.2194], ["Ge", 0.375, 0.125, 0.2194], ["Ge", 0.125, 0.875, 0.2194], ["Ge", 0.375, 0.625, 0.2194], ["Ge", 0.625, 0.375, 0.2194], ["Ge", 0.875, 0.125, 0.2194], ["Ge", 0.625, 0.875, 0.2194], ["Ge", 0.875, 0.625, 0.2194], ["Ge", 0.0, 0.25, 0.1755], ["Ge", 0.25, 0.0, 0.1755], ["Ge", 0.0, 0.75, 0.1755], ["Ge", 0.25, 0.5, 0.1755], ["Ge", 0.5, 0.25, 0.1755], ["Ge", 0.75, 0.0, 0.1755], ["Ge", 0.5, 0.75, 0.1755], ["Ge", 0.75, 0.5, 0.1755], ["Ge", 0.125, 0.125, 0.1316], ["Ge", 0.375, 0.375, 0.1316], ["Ge", 0.125, 0.625, 0.1316], ["Ge", 0.375, 0.875, 0.1316], ["Ge", 0.625, 0.125, 0.1316], ["Ge", 0.875, 0.375, 0.1316], ["Ge", 0.625, 0.625, 0.1316], ["Ge", 0.875, 0.875, 0.1316], ["Ge", 0.9965, 0.0066, 0.0866], ["Ge", 0.2551, 0.2428, 0.0871], ["Ge", 0.0107, 0.4961, 0.0856], ["Ge", 0.2476, 0.7516, 0.0888], ["Ge", 0.5051, 0.9944, 0.0885], ["Ge", 0.7499, 0.2502, 0.0868], ["Ge", 0.4951, 0.5074, 0.0882], ["Ge", 0.7443, 0.7504, 0.089], ["Ge", 0.1463, 0.3718, 0.0379], ["Ge", 0.3614, 0.0943, 0.0462], ["Ge", 0.1245, 0.8778, 0.0458], ["Ge", 0.3685, 0.6314, 0.0433], ["Ge", 0.6183, 0.3796, 0.0468], ["Ge", 0.8811, 0.1355, 0.0386], ["Ge", 0.6267, 0.8707, 0.0405], ["Ge", 0.8655, 0.62, 0.0485], ["Ge", 0.9904, 0.2857, 0.9935], ["Ge", 0.238, 0.9579, 0.9878], ["Ge", 0.9778, 0.7589, 0.0081], ["Ge", 0.2862, 0.492, 0.9906], ["Ge", 0.5004, 0.2289, 0.015], ["Ge", 0.7746, 0.9841, 0.9988], ["Ge", 0.4688, 0.7728, 0.9989], ["Ge", 0.7647, 0.4783, 0.0046], ["O", 0.7292, 0.3999, 0.8906], ["O", 0.1192, 0.6236, 0.4592], ["Si", 0.0456, 0.1588, 0.7652], ["Si", 0.7965, 0.7215, 0.5304], ["Si", 0.8993, 0.4984, 0.7664], ["O", 0.1197, 0.1757, 0.4642], ["O", 0.1251, 0.8588, 0.5418], ["Si", 0.9521, 0.0928, 0.5888], ["O", 0.9318, 0.2041, 0.7907], ["Si", 0.0027, 0.4372, 0.605], ["Ti", 0.9503, 0.6821, 0.9082], ["O", 0.6483, 0.3829, 0.702], ["O", 0.9616, 0.9894, 0.4834], ["O", 0.6154, 0.6366, 0.4571], ["Si", 0.4708, 0.6144, 0.7886], ["O", 0.2383, 0.7273, 0.7492], ["O", 0.3221, 0.298, 0.823], ["O", 0.1888, 0.6334, 0.8175], ["O", 0.3089, 0.0033, 0.7592], ["Si", 0.7252, 0.6983, 0.7791], ["O", 0.7964, 0.4034, 0.7734], ["Si", 0.853, 0.1657, 0.8298], ["Si", 0.3703, 0.2397, 0.5828], ["O", 0.1927, 0.4473, 0.8663], ["O", 0.1302, 0.8857, 0.9529], ["O", 0.9746, 0.6719, 0.9628], ["Si", 0.7027, 0.5294, 0.9096], ["O", 0.4827, 0.066, 0.9374], ["O", 0.9323, 0.5023, 0.7174], ["O", 0.5145, 0.0104, 0.5031], ["O", 0.8884, 0.7076, 0.6797], ["O", 0.0935, 0.635, 0.8918], ["O", 0.6118, 0.624, 0.795], ["O", 0.1343, 0.2671, 0.7577], ["O", 0.5166, 0.04, 0.7139], ["O", 0.4584, 0.1317, 0.572], ["O", 0.6486, 0.0961, 0.4395], ["O", 0.1747, 0.6431, 0.6793], ["O", 0.8083, 0.6142, 0.8938], ["O", 0.7154, 0.9985, 0.948], ["O", 0.4898, 0.7193, 0.6008], ["Si", 0.3704, 0.1556, 0.9414], ["O", 0.9124, 0.8988, 0.9801], ["Si", 0.8874, 0.4696, 0.5238], ["O", 0.8438, 0.9392, 0.685], ["O", 0.6673, 0.8129, 0.6393], ["O", 0.2793, 0.8067, 0.4822], ["Si", 0.4569, 0.5949, 0.9273], ["O", 0.0365, 0.2738, 0.9411], ["O", 0.2493, 0.1782, 0.598], ["Si", 0.4143, 0.0903, 0.7459], ["O", 0.5607, 0.9283, 0.5772], ["O", 0.4176, 0.5053, 0.8167], ["Ti", 0.7608, 0.8031, 0.6841], ["O", 0.3236, 0.4439, 0.6848], ["O", 0.4333, 0.5997, 0.7405], ["O", 0.0011, 0.0589, 0.9239], ["O", 0.2938, 0.3525, 0.4651], ["Si", 0.8101, 0.9251, 0.7915], ["O", 0.34, 0.9381, 0.5474], ["O", 0.3352, 0.613, 0.9008], ["O", 0.4052, 0.2635, 0.9722], ["O", 0.2988, 0.0727, 0.8376], ["O", 0.408, 0.329, 0.6197], ["Si", 0.4506, 0.3664, 0.8189], ["O", 0.9487, 0.841, 0.9017], ["O", 0.5268, 0.3456, 0.7777], ["O", 0.8476, 0.2161, 0.4753], ["Si", 0.1551, 0.7655, 0.654], ["O", 0.0111, 0.0968, 0.7218], ["O", 0.3321, 0.556, 0.6137], ["Si", 0.2327, 0.9993, 0.8018], ["O", 0.7005, 0.5345, 0.9598], ["O", 0.8144, 0.131, 0.5924], ["Si", 0.4059, 0.3468, 0.4958], ["Si", 0.6028, 0.8019, 0.595], ["O", 0.8009, 0.3645, 0.5392], ["Si", 0.4671, 0.0024, 0.5504], ["Si", 0.6179, 0.0692, 0.7496], ["Ti", 0.2459, 0.317, 0.719], ["O", 0.9559, 0.4424, 0.4806], ["O", 0.1354, 0.201, 0.8706], ["O", 0.2874, 0.784, 0.6338], ["Si", 0.6512, 0.4421, 0.657], ["O", 0.5271, 0.5083, 0.6507], ["O", 0.7028, 0.1788, 0.7409], ["Si", 0.2626, 0.7431, 0.7978], ["O", 0.4025, 0.7292, 0.8072], ["Si", 0.6607, 0.2891, 0.8711], ["Si", 0.1452, 0.231, 0.6268], ["Si", 0.2603, 0.8284, 0.5312], ["Ti", 0.982, 0.943, 0.712], ["O", 0.7574, 0.8049, 0.8109], ["Si", 0.2731, 0.2009, 0.8572], ["O", 0.3611, 0.8693, 0.9794], ["O", 0.298, 0.7103, 0.5557], ["O", 0.1041, 0.8688, 0.6842], ["O", 0.0118, 0.4711, 0.7961], ["O", 0.36, 0.3211, 0.5419], ["Ti", 0.165, 0.4809, 0.8104], ["O", 0.9259, 0.8981, 0.7633], ["O", 0.4241, 0.496, 0.9627], ["O", 0.8071, 0.5847, 0.5174], ["O", 0.6989, 0.7427, 0.7321], ["O", 0.1063, 0.0581, 0.7939], ["O", 0.53, 0.3289, 0.8579], ["O", 0.8314, 0.0245, 0.8266], ["O", 0.0028, 0.1548, 0.5471], ["Ti", 0.7761, 0.2868, 0.5879], ["O", 0.9868, 0.4906, 0.5593], ["O", 0.961, 0.9522, 0.5894], ["O", 0.2272, 0.4709, 0.7543], ["Si", 0.6194, 0.1041, 0.9431], ["O", 0.6275, 0.1666, 0.9886], ["O", 0.8451, 0.6229, 0.7799], ["Ti", 0.6693, 0.33, 0.7528], ["O", 0.6607, 0.3452, 0.6205], ["O", 0.5059, 0.7116, 0.9508], ["O", 0.9201, 0.7566, 0.551], ["O", 0.5129, 0.1018, 0.7835], ["O", 0.0343, 0.1426, 0.6261], ["O", 0.2534, 0.0844, 0.9552], ["O", 0.5666, 0.5609, 0.8972], ["O", 0.7272, 0.2357, 0.8304], ["O", 0.8974, 0.3449, 0.6152], ["Ti", 0.2787, 0.5936, 0.72], ["O", 0.6564, 0.1868, 0.9054], ["O", 0.4736, 0.4717, 0.4909], ["Si", 0.3966, 0.4568, 0.6413], ["O", 0.9119, 0.2042, 0.8731], ["Si", 0.3514, 0.6933, 0.6016], ["O", 0.7024, 0.9638, 0.7613], ["O", 0.3624, 0.2154, 0.7306], ["O", 0.6914, 0.7401, 0.5628], ["O", 0.2155, 0.8653, 0.8163], ["O", 0.8729, 0.3835, 0.9844], ["Si", 0.0204, 0.8309, 0.5742], ["Si", 0.8935, 0.5661, 0.6745], ["O", 0.4978, 0.2458, 0.4808], ["O", 0.1827, 0.2487, 0.6746], ["O", 0.7622, 0.5316, 0.6579], ["O", 0.3479, 0.2202, 0.8982], ["Si", 0.0025, 0.9246, 0.937], ["O", 0.9905, 0.5357, 0.64], ["O", 0.1858, 0.5036, 0.949], ["Ti", 0.9831, 0.142, 0.4916], ["Si", 0.2053, 0.5496, 0.9013], ["Si", 0.0255, 0.1857, 0.9023], ["O", 0.7709, 0.7945, 0.4881], ["O", 0.0688, 0.7588, 0.6137], ["O", 0.1224, 0.3627, 0.6086]]}, "definitions": "The barrier for holes is the channel's valence edge less the insulator's, and that for electrons is the insulator's conduction edge less the channel's. By our own rule, the glass's valence edge passes over one filled level for every 20 anions, which in oxides usually puts it 0.2 to 0.7 eV under the highest, and with nitrogen can put it further. Its conduction edge passes over up to as many empty levels that are spread over fewer than ten atoms.", "run_times": ["r²SCAN and HSE06 on the channel's crystal in our DFT code (8 atoms): 44 s on 16 vCPUs (Intel Xeon).", "melt, quench and vibrations of the glass with PET-MAD, 6 runs (120 atoms): 1,881 to 2,859 s each on 4 vCPUs (AMD EPYC).", "r²SCAN relaxation of the glass in our DFT code, 6 runs (120 atoms): 203 to 392 s each on 16 vCPUs (AMD EPYC).", "levels of the glass in our DFT code, once with HSE06 and twice with dielectric-dependent PBE0, 6 runs (120 atoms): 291 to 526 s each on 16 vCPUs (AMD EPYC, Intel Xeon).", "melt and quench of the insulator on the channel with PET-MAD, 10 runs (239 atoms): 652 to 1,787 s each on 16 vCPUs (AMD EPYC, Intel Xeon).", "r²SCAN relaxation of the stack in our DFT code, 10 runs (239 atoms): 245 to 941 s each on 16 vCPUs (AMD EPYC, Intel Xeon)."]}